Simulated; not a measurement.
{"formula": "HfTiMnFe", "space_group": "P4mm", "property": "orbital make-up of the electronic states", "method": {"name": "r²SCAN, with Löwdin's projections of the states", "program": "our DFT code", "known_error": "In our tests on 61 crystals, our DFT code and VASP agreed within 0.05 eV on a centre and 1 point on a share nine times in ten, but another choice of orbitals often changes a share by 10 to 60% of itself, and typically moves a centre by 0.1 eV, or by 0.3 for an early metal's d and 0.7 for a metal's p."}, "notes": ["Our DFT code projects the states on free atoms' orbitals, made orthogonal by Löwdin's method, and our own script averages over energy, so counts and shares are approximate.", "A shell's centre is the mean energy of the middle 80% of its filled states, over all its element's atoms, and its marks are the means around their 10% and 90% points. Its count includes its share of the bonds, so a formally empty shell has one too.", "Energies are from the Fermi level, and states are counted down to −12 eV, or −17 for Hf 5d and Ti 3d. A shell may have gaps between its marks, so its centre is a mean and needn't be a level. Weight in a distant band can pull a mark far out, and the centre too.", "Densities of states are of both spins, and are converged to about 5%, except beside narrow peaks and in dips. Those at the Fermi level are averaged over about 0.1 eV, so beside a steep edge they take in its tail.", "The rest of the states lies in shells that aren't named, such as most elements' outer s, or in no orbital, as between the atoms. Most metals' empty p shells aren't projected on, so their neighbours' counts and shares take in part of that weight.", "These states are calculated without spin–orbit coupling, which would split Hf 5d.", "The remaining notes are on the crystal's structure and ground state.", "r²SCAN puts the magnetic metals Cr, Fe and Co too low in energy beside many of their compounds, so one that has been made can seem unstable, most of all where that element is among its competing phases.", "r²SCAN can give a metal moments that are too large, or that the real one lacks, and can choose the wrong order."], "values": {"filled_shells": {"Hf 5d": {"electrons_per_atom": 3.2, "centre_eV": -2.2, "lower_mark_eV": -4.0, "upper_mark_eV": -0.5}, "Ti 3d": {"electrons_per_atom": 2.9, "centre_eV": -1.75, "lower_mark_eV": -3.5, "upper_mark_eV": -0.4}, "Mn 3d": {"electrons_per_atom": 5.7, "centre_eV": -2.43, "lower_mark_eV": -3.6, "upper_mark_eV": -0.6}, "Fe 3d": {"electrons_per_atom": 6.9, "centre_eV": -1.97, "lower_mark_eV": -3.3, "upper_mark_eV": -0.6}}, "states_at_the_fermi_level_per_eV_per_atom": 1.02, "mean_states_per_eV_per_atom_in_ranges_from_the_fermi_level": {"−1.5 to 0 eV": 1.09, "−0.3 to 0 eV": 1.04, "0 to 0.3 eV": 0.93, "0 to 1.5 eV": 0.83}, "shares_at_the_fermi_level_percent": {"Mn 3d": 27, "Ti 3d": 19, "Fe 3d": 17, "Hf 5d": 16, "the rest": 21}, "states_at_the_fermi_level_per_eV_per_atom_of_its_element": {"Hf 5d": 0.67, "Ti 3d": 0.76, "Mn 3d": 1.12, "Fe 3d": 0.68}}, "structure": {"cell": {"a": 3.113, "c": 6.443}, "sites": [["Hf", "1a", 0, 0, 0], ["Ti", "1a", 0, 0, 0.4715], ["Mn", "1b", 0.5, 0.5, 0.7188], ["Fe", "1b", 0.5, 0.5, 0.2562]], "relaxed_in": "r²SCAN", "starting_structure": "a calculated one from the Alexandria database"}, "ground_state": {"method": "r²SCAN", "program": "our DFT code", "energy_above_hull_meV_per_atom": 85, "magnetic_order": "ferrimagnetic"}, "notes_on_the_results": {"notes": ["Within 1.5 eV of the Fermi level the density of states, per eV and atom and averaged over about 0.1 eV, is highest (1.32) at the upper end of that range. Within 1.5 eV of the Fermi level it is lowest (0.66) at +0.65 eV."]}, "run_times": {"this_property": ["Our DFT code, r²SCAN single point with density of states (4 atoms, 726 k-points, 4,410-point k-mesh for the density of states, spin-polarised): 2.0 min on 4 vCPUs (Intel Xeon).", "Our DFT code, r²SCAN single point with density of states (4 atoms, 2,601 k-points, 4,410-point k-mesh for the density of states, spin-polarised): 56 s on 16 vCPUs (AMD EPYC).", "Together these used 23 vCPU-minutes."]}}